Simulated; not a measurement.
{"material": "amorphous SiO₂/largely crystalline HfO₂ with an oxide layer of 50% Cs and 50% Nb", "family": "dipole layers between amorphous silica and largely crystalline hafnia", "design": {"dopant": "Cs", "codopant": "Nb", "share": 50}, "added_cations_1e14_per_cm2": {"Cs": 3.63, "Nb": 3.63}, "method": "Learned potentials made this structure. NEP89 quenched the two films, and PET-MAD relaxed them, and then, with every mass set to 25 u, melted the middle of the stack at 5000 K, held it at 3200 K for 4.5 ps, cooled it to 1400 K in 9 ps and then to 100 K, and relaxed it. r²SCAN at 500 eV (PAW, Γ point, dipole correction) then relaxed it for up to 12 steps, towards 0.12 eV/Å. Atoms tagged 0 stayed where the potentials put them, and those tagged 2 moved as one body. The undoped stacks' and crystalline oxides' values were calculated beforehand in the DFT code, with the same PAW files. A threshold shift is the vacuum step of a blank, which is the same stack with a layer of HfO₂, less this stack's.", "check_against_measurements": "This method missed its check: for six elements, differences between mean shifts were 0.32 V off, where 0.25 was allowed and predicting no change gives 0.44. That supports a large change's direction, and not its size. The other quantities are unchecked. No measured shift was compared for Cs. No measured shift was compared for Nb.", "limits": "There is no silicon channel, gate metal or fixed charge, and the layer was put at the interface by hand. The potentials have no explicit long-range electrostatics. PET-MAD's energies favour large dipoles more than r²SCAN's do, so it probably exaggerates differences between layers. The slab's free faces can set its gap. The melt's height is fixed by an assumed volume for each oxide, which the added thickness mostly repeats.", "note": "This is one small glass. Its step scatters from glass to glass by 0.6 to 1.2 V, depending on the layer, so only the mean of many is a prediction. A state's shares are as the DFT code divides it among the atoms, and another division would give other shares.", "zero_of_the_shifts": "The blank only adds HfO₂ to HfO₂, which should shift nothing, yet its vacuum step lies 0.26 ± 0.05 V from that of the stack with no layer, for an unknown cause. So the zero of these shifts is unsure by about that much, and those from the blank were mostly more negative than the measured ones.", "threshold_shift_of_all_cells_V": {"mean": -1.12, "standard_error": 0.103, "cells": 126, "mean_from_the_stack_with_no_layer": -0.86}, "r2SCAN": {"vacuum_step_hafnia_less_silica_eV": -3.539, "slab_gap_eV": 2.001, "highest_filled_state_shares": {"O": 0.95, "Si": 0.05, "Hf": 0.0, "Nb": 0.0, "Cs": 0.0}, "lowest_empty_state_shares": {"O": 0.3, "Si": 0.0, "Hf": 0.14, "Nb": 0.56, "Cs": 0.0}, "threshold_shift_V": 1.921, "largest_force_left_eV_per_angstrom": 0.379, "dopants": {"Cs": {"effective_coordination_number": 5.68, "oxygen_bond_angstrom": 3.241, "share_of_its_oxygens_on_Si": 0.61, "share_of_its_oxygens_on_Hf": 0.17}, "Nb": {"effective_coordination_number": 4.01, "oxygen_bond_angstrom": 1.875, "share_of_its_oxygens_on_Si": 0.0, "share_of_its_oxygens_on_Hf": 0.62}}, "Si_O_Si_bridges": 48, "oxygens_on_one_Si": 1, "O_O_bonds": 0}, "structure_from_the_learned_potentials": {"cell_angstrom": [10.5, 10.5, 30.0], "elements": "O O O O Si O Si O O O O O Si O O Si Si Si O Si Si O O O Si O Si O O Si O O O Si O O O O O Si Si O O Si O O O O O Si Si O O O O O O Si Si O Si O O O Si Si O O Si O O Si O O Hf Hf O O O O O O O O O Hf Hf O Hf O Hf Hf Hf Hf O O Hf O Hf O O O O O O O O Hf Hf O Hf Hf Hf O O O Hf O O O O O O Hf O Hf O O O O O O Hf Hf O O O Hf O O O O Hf Hf O O Nb O Cs Cs Nb O O O Nb Nb O O Cs O O O O Cs", "tags": "10110000110111101011100100001110110111110001000101110100000011100101001011211212112221121211122221221211121222221122222121121111121221211112221211111111111111111111", "positions_angstrom": [[4.398, 8.119, 9.976], [8.443, 6.073, 7.702], [6.183, 4.87, 12.239], [4.61, 1.233, 10.083], [9.724, 2.888, 8.183], [2.887, 0.908, 7.888], [4.263, 3.494, 6.856], [10.034, 6.24, 5.692], [0.868, 9.118, 9.989], [9.898, 1.544, 11.642], [4.219, 4.968, 6.189], [10.068, 6.516, 10.049], [3.234, 1.951, 9.387], [4.584, 5.557, 10.288], [1.058, 4.907, 11.734], [7.697, 0.242, 5.713], [1.022, 1.3, 11.65], [8.454, 5.959, 6.069], [5.438, 9.795, 11.745], [2.325, 3.841, 11.815], [4.77, 5.552, 11.886], [3.634, 6.554, 8.051], [2.22, 6.694, 5.886], [1.878, 1.138, 10.288], [1.938, 1.7, 6.802], [7.77, 4.581, 5.479], [6.352, 8.117, 5.973], [4.83, 7.526, 5.828], [7.756, 5.396, 10.092], [5.886, 0.401, 10.608], [8.323, 3.506, 11.716], [3.028, 2.708, 6.1], [8.907, 8.844, 8.931], [9.049, 5.621, 9.142], [8.655, 2.882, 6.996], [8.947, 2.084, 9.374], [4.779, 7.135, 12.373], [3.594, 4.615, 12.562], [2.845, 3.294, 10.435], [8.547, 2.104, 10.947], [7.491, 9.409, 8.356], [9.236, 10.458, 5.27], [0.541, 7.594, 7.787], [1.4, 9.023, 11.54], [6.641, 9.567, 5.241], [3.904, 3.24, 8.448], [10.012, 4.357, 8.818], [6.579, 9.948, 9.527], [6.643, 8.289, 7.556], [3.693, 6.71, 9.599], [7.748, 5.047, 11.703], [2.96, 8.995, 11.894], [7.672, 0.173, 7.347], [0.732, 7.625, 12.083], [0.144, 10.117, 7.554], [0.609, 8.67, 5.386], [5.844, 3.1, 6.685], [0.024, 8.908, 8.635], [0.727, 7.261, 6.187], [7.322, 1.73, 5.161], [0.841, 6.357, 11.037], [1.671, 2.519, 12.604], [2.203, 6.634, 10.21], [1.306, 0.767, 5.629], [0.179, 10.134, 5.924], [4.451, 8.528, 11.549], [0.671, 2.4, 7.602], [8.548, 5.987, 12.663], [3.73, 6.478, 6.453], [7.495, 7.1, 5.427], [7.148, 1.283, 11.205], [7.357, 3.101, 6.067], [7.527, 5.89, 20.63], [4.244, 7.09, 15.624], [7.39, 7.054, 24.411], [2.476, 3.162, 20.804], [7.529, 5.329, 16.518], [8.537, 1.804, 24.839], [3.75, 3.204, 19.241], [8.864, 3.556, 23.026], [9.719, 1.495, 21.203], [2.137, 9.159, 20.51], [3.287, 5.3, 24.836], [0.89, 3.551, 22.833], [0.85, 8.804, 24.791], [3.838, 10.47, 20.625], [0.496, 10.481, 20.276], [8.539, 8.802, 24.839], [9.099, 3.383, 20.642], [6.138, 3.556, 22.826], [2.437, 9.038, 18.022], [5.656, 2.23, 19.446], [2.571, 7.149, 20.791], [7.39, 3.554, 24.412], [3.293, 8.808, 24.835], [6.097, 8.806, 24.78], [4.729, 8.806, 23.306], [1.901, 5.551, 14.601], [9.981, 8.805, 23.317], [3.292, 1.805, 24.835], [0.703, 7.062, 19.936], [3.609, 3.554, 23.018], [7.368, 2.279, 20.57], [1.162, 5.082, 17.266], [0.608, 3.32, 19.88], [3.613, 7.055, 23.026], [9.9, 9.031, 21.227], [4.729, 1.806, 23.305], [7.392, 0.053, 24.412], [0.848, 1.806, 24.794], [9.98, 1.805, 23.318], [2.142, 3.553, 24.416], [7.736, 0.118, 20.939], [6.392, 1.582, 17.673], [8.862, 7.057, 23.021], [6.092, 5.305, 24.783], [2.142, 7.054, 24.416], [6.139, 7.053, 22.824], [0.891, 7.057, 22.832], [4.523, 5.751, 21.065], [3.612, 0.057, 23.019], [2.314, 5.158, 20.066], [5.968, 0.202, 20.038], [2.147, 0.054, 24.417], [8.704, 0.048, 19.179], [6.008, 7.16, 20.642], [5.905, 6.616, 18.668], [2.038, 1.234, 20.709], [4.432, 1.896, 21.222], [0.845, 5.309, 24.784], [3.678, 0.063, 18.748], [8.535, 5.307, 24.835], [4.726, 5.304, 23.308], [4.25, 5.21, 18.835], [6.096, 1.807, 24.779], [4.541, 8.599, 21.226], [9.877, 5.251, 21.215], [0.398, 5.231, 18.991], [7.494, 8.549, 20.78], [8.865, 0.054, 23.026], [0.891, 0.053, 22.836], [6.14, 0.054, 22.826], [9.163, 7.174, 20.603], [9.976, 5.308, 23.311], [5.674, 9.424, 14.414], [1.653, 7.761, 16.685], [7.517, 5.463, 18.253], [8.584, 0.416, 16.191], [2.05, 1.99, 16.534], [9.888, 4.213, 14.39], [7.568, 0.109, 17.561], [3.504, 9.709, 16.401], [6.091, 4.131, 18.822], [0.938, 10.326, 12.394], [5.034, 8.769, 15.881], [2.499, 6.158, 16.111], [8.935, 4.1, 18.795], [0.865, 10.195, 18.382], [5.731, 3.553, 14.902], [6.525, 9.077, 17.153], [3.784, 4.907, 16.992], [9.089, 6.634, 18.65], [3.354, 7.296, 18.953], [8.634, 8.778, 13.529]]}, "structure_after_r2SCAN": {"cell_angstrom": [10.5, 10.5, 30.0], "elements": "O O O O Si O Si O O O O O Si O O Si Si Si O Si Si O O O Si O Si O O Si O O O Si O O O O O Si Si O O Si O O O O O Si Si O O O O O O Si Si O Si O O O Si Si O O Si O O Si O O Hf Hf O O O O O O O O O Hf Hf O Hf O Hf Hf Hf Hf O O Hf O Hf O O O O O O O O Hf Hf O Hf Hf Hf O O O Hf O O O O O O Hf O Hf O O O O O O Hf Hf O O O Hf O O O O Hf Hf O O Nb O Cs Cs Nb O O O Nb Nb O O Cs O O O O Cs", "tags": "10110000110111101011100100001110110111110001000101110100000011100101001011211212112221121211122221221211121222221122222121121111121221211112221211111111111111111111", "positions_angstrom": [[4.374, 8.126, 9.978], [8.443, 6.073, 7.702], [6.162, 4.816, 12.213], [4.58, 1.198, 10.085], [9.724, 2.888, 8.183], [2.887, 0.908, 7.888], [4.263, 3.494, 6.856], [10.034, 6.24, 5.692], [0.854, 9.1, 10.008], [9.851, 1.428, 11.607], [4.219, 4.968, 6.189], [10.043, 6.516, 10.053], [3.219, 1.936, 9.356], [4.592, 5.55, 10.263], [1.039, 4.898, 11.728], [7.697, 0.242, 5.713], [0.988, 1.266, 11.604], [8.454, 5.959, 6.069], [5.418, 9.779, 11.793], [2.291, 3.806, 11.788], [4.754, 5.513, 11.862], [3.634, 6.554, 8.051], [2.22, 6.694, 5.886], [1.852, 1.11, 10.256], [1.938, 1.7, 6.802], [7.77, 4.581, 5.479], [6.352, 8.117, 5.973], [4.83, 7.526, 5.828], [7.766, 5.331, 10.105], [5.849, 0.37, 10.602], [8.312, 3.433, 11.769], [3.028, 2.708, 6.1], [8.906, 8.856, 8.96], [9.038, 5.605, 9.134], [8.655, 2.882, 6.996], [8.924, 2.1, 9.376], [4.765, 7.098, 12.348], [3.549, 4.614, 12.518], [2.813, 3.268, 10.412], [8.524, 2.066, 10.938], [7.491, 9.409, 8.356], [9.236, 10.458, 5.27], [0.541, 7.594, 7.787], [1.396, 8.995, 11.547], [6.641, 9.567, 5.241], [3.904, 3.24, 8.448], [10.012, 4.357, 8.818], [6.586, 9.902, 9.568], [6.643, 8.289, 7.556], [3.691, 6.701, 9.59], [7.741, 4.974, 11.712], [2.952, 8.967, 11.934], [7.672, 0.173, 7.347], [0.742, 7.587, 12.093], [0.144, 10.117, 7.554], [0.609, 8.67, 5.386], [5.844, 3.1, 6.685], [0.024, 8.908, 8.635], [0.727, 7.261, 6.187], [7.322, 1.73, 5.161], [0.834, 6.342, 11.009], [1.602, 2.492, 12.553], [2.201, 6.626, 10.202], [1.306, 0.767, 5.629], [0.179, 10.134, 5.924], [4.431, 8.498, 11.55], [0.671, 2.4, 7.602], [8.524, 5.921, 12.675], [3.73, 6.478, 6.453], [7.495, 7.1, 5.427], [7.108, 1.258, 11.214], [7.357, 3.101, 6.067], [8.263, 4.164, 21.087], [4.953, 5.549, 15.855], [8.112, 5.323, 24.865], [3.221, 1.429, 21.21], [8.228, 3.633, 16.964], [9.26, 0.074, 25.292], [4.5, 1.501, 19.67], [9.586, 1.825, 23.48], [10.46, -0.237, 21.656], [2.863, 7.439, 20.989], [4.01, 3.57, 25.29], [1.612, 1.821, 23.287], [1.573, 7.073, 25.245], [4.579, 8.745, 21.073], [1.24, 8.751, 20.73], [9.261, 7.072, 25.293], [9.843, 1.656, 21.07], [6.861, 1.826, 23.28], [3.184, 7.358, 18.437], [6.402, 0.513, 19.87], [3.304, 5.432, 21.231], [8.112, 1.824, 24.866], [4.016, 7.077, 25.289], [6.82, 7.075, 25.234], [5.452, 7.076, 23.759], [2.689, 3.74, 15.103], [10.704, 7.074, 23.77], [4.015, 0.074, 25.288], [1.431, 5.343, 20.39], [4.331, 1.824, 23.472], [8.121, 0.555, 20.996], [2.043, 3.454, 17.798], [1.344, 1.593, 20.335], [4.336, 5.324, 23.48], [10.629, 7.309, 21.685], [5.451, 0.076, 23.759], [8.115, -1.678, 24.866], [1.571, 0.075, 25.247], [10.703, 0.075, 23.772], [2.865, 1.822, 24.869], [8.472, -1.612, 21.355], [7.19, -0.132, 18.156], [9.584, 5.327, 23.474], [6.815, 3.575, 25.237], [2.865, 5.324, 24.87], [6.862, 5.322, 23.278], [1.614, 5.327, 23.286], [5.265, 4.039, 21.524], [4.335, -1.674, 23.472], [3.044, 3.434, 20.558], [6.694, -1.516, 20.524], [2.87, -1.677, 24.871], [9.414, -1.717, 19.603], [6.751, 5.432, 21.088], [6.652, 4.919, 19.121], [2.784, -0.5, 21.16], [5.166, 0.184, 21.673], [1.568, 3.578, 25.238], [4.457, -1.707, 19.207], [9.258, 3.576, 25.289], [5.449, 3.573, 23.761], [4.989, 3.5, 19.27], [6.819, 0.077, 25.233], [5.267, 6.863, 21.689], [10.606, 3.525, 21.674], [1.144, 3.509, 19.446], [8.225, 6.817, 21.24], [9.588, -1.676, 23.48], [1.614, -1.677, 23.29], [6.863, -1.677, 23.28], [9.903, 5.449, 21.045], [10.699, 3.577, 23.765], [6.124, 8.106, 14.682], [2.418, 6.07, 17.094], [8.24, 3.743, 18.692], [9.48, -1.174, 16.676], [1.623, 0.104, 16.259], [10.193, 4.617, 14.539], [8.356, -1.579, 17.932], [4.156, 8.084, 16.8], [6.835, 2.427, 19.305], [0.949, 10.306, 12.398], [5.69, 7.271, 16.133], [3.323, 4.493, 16.535], [9.681, 2.38, 19.236], [1.605, 8.484, 18.836], [5.951, 2.836, 14.402], [7.249, 7.494, 17.341], [4.693, 3.362, 17.389], [9.817, 4.912, 19.095], [4.076, 5.583, 19.401], [8.304, 8.715, 12.623]]}, "run_times": ["melt and quench of 2 cells with the learned potential PET-MAD, 64 runs (164 atoms): 2,175 to 7,073 s each on 4 vCPUs (AMD EPYC, Intel Xeon).", "r²SCAN relaxation, 127 runs (164 atoms): 113 to 1,420 s each on 16 vCPUs (AMD EPYC, Intel Xeon).", "HSE06 single point, 4 runs (164 atoms): 481 to 994 s each on 16 vCPUs (AMD EPYC, Intel Xeon)."]}